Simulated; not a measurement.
{"material": "amorphous SiO₂/largely crystalline HfO₂ with an oxide layer of 75% C and 25% Lu", "family": "dipole layers between amorphous silica and largely crystalline hafnia", "design": {"dopant": "Lu", "codopant": "C", "share": 75}, "added_cations_1e14_per_cm2": {"C": 5.44, "Lu": 1.81}, "method": "Learned potentials made this structure. NEP89 quenched the two films, and PET-MAD relaxed them, and then, with every mass set to 25 u, melted the middle of the stack at 5000 K, held it at 3200 K for 4.5 ps, cooled it to 1400 K in 9 ps and then to 100 K, and relaxed it. r²SCAN at 500 eV (PAW, Γ point, dipole correction) then relaxed it for up to 12 steps, towards 0.12 eV/Å. Atoms tagged 0 stayed where the potentials put them, and those tagged 2 moved as one body. The undoped stacks' and crystalline oxides' values were calculated beforehand in the DFT code, with the same PAW files. A threshold shift is the vacuum step of a blank, which is the same stack with a layer of HfO₂, less this stack's. In trials with C alone, no chain of bonds joined the silica to the hafnia in 12 of 16 cells. The shift of such a cell is that of two separate faces with the oxide between them, and not of a bonded gate stack. About half of the carbon was free CO₂.", "check_against_measurements": "This method missed its check: for six elements, differences between mean shifts were 0.32 V off, where 0.25 was allowed and predicting no change gives 0.44. That supports a large change's direction, and not its size. The other quantities are unchecked. No measured shift was compared for C. No measured shift was compared for Lu.", "limits": "There is no silicon channel, gate metal or fixed charge, and the layer was put at the interface by hand. The potentials have no explicit long-range electrostatics. PET-MAD's energies favour large dipoles more than r²SCAN's do, so it probably exaggerates differences between layers. The slab's free faces can set its gap. The melt's height is fixed by an assumed volume for each oxide, which the added thickness mostly repeats.", "note": "This is one small glass. Its step scatters from glass to glass by 0.6 to 1.2 V, depending on the layer, so only the mean of many is a prediction. A state's shares are as the DFT code divides it among the atoms, and another division would give other shares.", "zero_of_the_shifts": "The blank only adds HfO₂ to HfO₂, which should shift nothing, yet its vacuum step lies 0.26 ± 0.05 V from that of the stack with no layer, for an unknown cause. So the zero of these shifts is unsure by about that much, and those from the blank were mostly more negative than the measured ones.", "threshold_shift_of_all_cells_V": {"mean": -0.466, "standard_error": 0.112, "cells": 119, "mean_from_the_stack_with_no_layer": -0.196}, "r2SCAN": {"vacuum_step_hafnia_less_silica_eV": -3.421, "slab_gap_eV": 1.024, "highest_filled_state_shares": {"O": 0.94, "Si": 0.06, "Hf": 0.0, "Lu": 0.0, "C": 0.0}, "lowest_empty_state_shares": {"O": 0.39, "Si": 0.0, "Hf": 0.61, "Lu": 0.0, "C": 0.0}, "threshold_shift_V": 1.781, "largest_force_left_eV_per_angstrom": 0.565, "dopants": {"C": {"effective_coordination_number": 2.15, "oxygen_bond_angstrom": 1.181, "share_of_its_oxygens_on_Si": 0.15, "share_of_its_oxygens_on_Hf": 0.08}, "Lu": {"effective_coordination_number": 4.7, "oxygen_bond_angstrom": 2.177, "share_of_its_oxygens_on_Si": 0.0, "share_of_its_oxygens_on_Hf": 0.73}}, "Si_O_Si_bridges": 46, "oxygens_on_one_Si": 4, "O_O_bonds": 0}, "HSE06_on_that_structure": {"vacuum_step_hafnia_less_silica_eV": -3.535, "slab_gap_eV": 2.109}, "structure_from_the_learned_potentials": {"cell_angstrom": [10.5, 10.5, 30.0], "elements": "O O Si O Si O Si O O O O Si O Si O O Si O O O O O O Si O O O O Si O O O Si Si Si O O Si O O Si O Si O O Si Si O O Si O Si Si O Si Si O O O O O O O O O O O Si O O Si Si O O Hf Hf O O O Hf Hf O O O O Hf Hf O Hf O Hf Hf O O O O O O O Hf Hf O O O O O O O O O Hf Hf O O O Hf Hf O O Hf O Hf O O O O Hf O Hf Hf O Hf Hf O O O O O Hf O Hf O O O O O O O O O O O O Lu C C O Lu C C C O O O C O O", "tags": "00001100111011010101000000110000100001011011001110101111010001100100101011122122111212212221211121221111211112211212122221222111222112221212122111111111111111111111111", "positions_angstrom": [[2.664, 7.051, 7.442], [5.564, 3.476, 7.913], [6.219, 0.589, 6.943], [2.446, 10.055, 8.853], [4.341, 4.063, 11.775], [6.369, 10.113, 9.937], [6.163, 3.412, 6.412], [1.375, 8.033, 5.409], [8.116, 9.215, 11.575], [6.703, 6.505, 9.986], [9.198, 7.004, 10.034], [8.824, 4.387, 7.23], [5.01, 5.557, 11.873], [6.284, 1.845, 12.221], [7.292, 1.156, 8.055], [0.663, 5.481, 10.994], [5.41, 6.345, 5.919], [4.114, 7.017, 9.839], [6.736, 7.254, 5.61], [0.169, 9.837, 10.331], [0.376, 8.959, 7.66], [8.032, 5.595, 7.91], [9.531, 3.603, 8.471], [0.558, 3.048, 8.493], [3.46, 4.846, 8.491], [6.916, 9.828, 6.208], [5.139, 2.935, 12.702], [6.586, 2.086, 10.645], [0.179, 8.973, 6.062], [4.008, 6.889, 5.225], [3.392, 2.081, 8.513], [5.607, 4.732, 5.595], [1.245, 4.032, 11.312], [7.649, 8.38, 6.4], [3.836, 6.4, 8.369], [9.908, 4.815, 6.09], [5.872, 1.86, 5.946], [9.355, 10.237, 11.155], [5.21, 6.528, 7.518], [1.336, 7.747, 9.861], [8.753, 1.085, 13.768], [7.77, 8.082, 8.011], [5.375, 6.793, 10.835], [0.212, 5.987, 8.277], [9.162, 8.438, 5.763], [3.307, 0.58, 7.891], [7.966, 6.791, 8.982], [9.696, 0.338, 12.65], [7.628, 2.064, 13.118], [0.934, 4.253, 5.984], [2.718, 4.108, 12.017], [4.21, 3.451, 8.777], [7.234, 0.977, 9.638], [5.972, 0.223, 12.426], [1.09, 9.169, 9.117], [6.502, 9.502, 11.427], [0.987, 2.714, 5.363], [4.546, 3.488, 10.322], [1.383, 4.032, 7.514], [1.86, 5.415, 5.351], [4.829, 0.07, 7.639], [1.142, 3.055, 10.026], [8.736, 0.876, 10.199], [2.594, 0.757, 6.436], [7.766, 3.491, 6.431], [8.113, 0.161, 14.922], [0.278, 0.039, 5.555], [2.464, 6.873, 5.822], [5.628, 8.169, 11.689], [0.528, 1.597, 7.744], [0.256, 6.514, 9.731], [1.073, 1.298, 6.214], [9.297, 9.742, 18.861], [2.071, 6.426, 17.32], [9.127, 5.447, 20.534], [2.47, 8.819, 24.354], [0.999, 8.822, 22.961], [0.696, 8.29, 17.301], [8.97, 8.83, 22.754], [2.472, 1.817, 24.354], [8.895, 2.034, 20.759], [5.059, 7.154, 21.092], [2.726, 6.764, 20.162], [1.324, 0.07, 24.775], [7.781, 3.872, 20.37], [2.471, 5.315, 24.352], [10.388, 3.568, 23.239], [7.4, 2.784, 17.563], [7.724, 5.32, 24.338], [3.769, 7.068, 24.724], [5.134, 7.069, 23.248], [3.986, 5.358, 20.595], [3.768, 0.068, 24.729], [10.238, 5.116, 19.008], [5.257, 4.093, 15.678], [5.428, 5.167, 19.062], [8.971, 1.819, 22.756], [9.974, 2.17, 14.323], [1.002, 5.318, 22.956], [5.132, 0.069, 23.251], [3.398, 8.604, 20.605], [9.927, 1.974, 19.048], [6.665, 0.035, 17.433], [7.963, 7.227, 20.033], [3.716, 8.823, 22.768], [3.986, 2.161, 15.79], [2.449, 0.278, 17.542], [5.027, 3.402, 21.085], [10.296, 7.099, 21.134], [6.246, 8.82, 22.955], [5.135, 3.568, 23.248], [0.95, 3.526, 19.178], [7.376, 1.354, 19.72], [6.248, 1.817, 22.962], [4.528, 8.849, 18.866], [10.389, 7.069, 23.237], [0.768, 0.145, 18.849], [9.021, 7.072, 24.706], [6.578, 0.067, 24.773], [7.723, 8.82, 24.34], [8.974, 5.321, 22.753], [6.637, 9.338, 15.855], [1.324, 3.569, 24.775], [9.019, 0.072, 24.717], [3.72, 1.816, 22.768], [1.498, 3.228, 17.359], [8.389, 1.057, 17.822], [4.749, 9.76, 15.928], [7.726, 1.818, 24.344], [10.386, 0.072, 23.241], [3.768, 3.565, 24.724], [4.45, 0.002, 17.756], [3.618, 1.895, 20.616], [6.248, 5.32, 22.954], [6.579, 3.573, 24.769], [1.326, 7.066, 24.77], [1.776, 1.561, 19.903], [9.019, 3.571, 24.71], [9.301, 8.727, 20.586], [3.72, 5.315, 22.768], [6.301, 3.199, 19.149], [1.002, 1.82, 22.959], [6.58, 7.071, 24.768], [1.236, 8.265, 13.978], [10.241, 3.616, 21.146], [4.694, 1.834, 18.819], [10.252, 0.726, 16.943], [4.321, 0.053, 21.039], [1.026, 5.446, 14.547], [7.053, 7.743, 14.15], [1.604, 9.248, 19.963], [6.751, 7.786, 16.97], [2.66, 3.9, 20.164], [1.427, 1.644, 16.118], [1.379, 7.348, 17.335], [0.476, 2.716, 13.606], [9.92, 0.155, 21.149], [6.13, 7.239, 18.913], [1.628, 9.316, 14.226], [7.502, 6.67, 14.281], [2.152, 5.723, 14.543], [0.203, 3.275, 12.47], [3.277, 6.003, 14.542], [7.962, 5.627, 14.39], [4.621, 3.141, 15.725], [2.008, 10.384, 14.488], [1.601, 2.662, 14.103]]}, "structure_after_r2SCAN": {"cell_angstrom": [10.5, 10.5, 30.0], "elements": "O O Si O Si O Si O O O O Si O Si O O Si O O O O O O Si O O O O Si O O O Si Si Si O O Si O O Si O Si O O Si Si O O Si O Si Si O Si Si O O O O O O O O O O O Si O O Si Si O O Hf Hf O O O Hf Hf O O O O Hf Hf O Hf O Hf Hf O O O O O O O Hf Hf O O O O O O O O O Hf Hf O O O Hf Hf O O Hf O Hf O O O O Hf O Hf Hf O Hf Hf O O O O O Hf O Hf O O O O O O O O O O O O Lu C C O Lu C C C O O O C O O", "tags": "00001100111011010101000000110000100001011011001110101111010001100100101011122122111212212221211121221111211112211212122221222111222112221212122111111111111111111111111", "positions_angstrom": [[2.664, 7.051, 7.442], [5.564, 3.476, 7.913], [6.219, 0.589, 6.943], [2.446, 10.055, 8.853], [4.428, 4.116, 11.733], [6.476, 10.128, 9.977], [6.163, 3.412, 6.412], [1.375, 8.033, 5.409], [8.237, 9.413, 11.709], [6.753, 6.51, 9.973], [9.217, 7.045, 10.063], [8.824, 4.387, 7.23], [5.084, 5.604, 11.862], [6.355, 1.898, 12.224], [7.292, 1.156, 8.055], [0.763, 5.556, 10.904], [5.41, 6.345, 5.919], [4.158, 7.034, 9.84], [6.736, 7.254, 5.61], [0.237, 9.874, 10.321], [0.376, 8.959, 7.66], [8.032, 5.595, 7.91], [9.531, 3.603, 8.471], [0.558, 3.048, 8.493], [3.46, 4.846, 8.491], [6.916, 9.828, 6.208], [5.223, 3.004, 12.691], [6.671, 2.112, 10.656], [0.179, 8.973, 6.062], [4.008, 6.889, 5.225], [3.392, 2.081, 8.513], [5.607, 4.732, 5.595], [1.346, 4.128, 11.221], [7.649, 8.38, 6.4], [3.836, 6.4, 8.369], [9.908, 4.815, 6.09], [5.872, 1.86, 5.946], [9.469, 10.375, 11.128], [5.21, 6.528, 7.518], [1.363, 7.77, 9.833], [9.03, 1.376, 13.646], [7.77, 8.082, 8.011], [5.445, 6.836, 10.811], [0.155, 6.058, 8.209], [9.162, 8.438, 5.763], [3.307, 0.58, 7.891], [8.025, 6.798, 8.971], [9.928, 0.655, 12.511], [7.698, 2.14, 13.13], [0.934, 4.253, 5.984], [2.808, 4.16, 11.947], [4.21, 3.451, 8.777], [7.294, 1.007, 9.63], [6.026, 0.286, 12.459], [1.103, 9.174, 9.093], [6.606, 9.564, 11.48], [0.987, 2.714, 5.363], [4.622, 3.484, 10.306], [1.383, 4.032, 7.514], [1.86, 5.415, 5.351], [4.829, 0.07, 7.639], [1.177, 3.068, 10.018], [8.818, 0.94, 10.123], [2.594, 0.757, 6.436], [7.766, 3.491, 6.431], [8.726, 0.421, 14.899], [0.278, 0.039, 5.555], [2.464, 6.873, 5.822], [5.762, 8.198, 11.7], [0.528, 1.597, 7.744], [0.261, 6.56, 9.649], [1.073, 1.298, 6.214], [10.299, 10.5, 18.862], [3.455, 6.694, 17.474], [10.211, 6.231, 20.511], [3.548, 9.585, 24.351], [2.078, 9.588, 22.958], [1.936, 8.447, 17.33], [10.048, 9.596, 22.751], [3.55, 2.583, 24.351], [9.931, 2.821, 20.75], [6.054, 7.932, 21.103], [3.685, 7.486, 20.261], [2.402, 0.836, 24.772], [8.851, 4.639, 20.334], [3.549, 6.081, 24.349], [11.466, 4.334, 23.236], [8.354, 3.45, 17.538], [8.802, 6.087, 24.335], [4.847, 7.834, 24.721], [6.212, 7.836, 23.246], [5.024, 6.103, 20.601], [4.846, 0.834, 24.726], [11.296, 5.863, 18.962], [5.819, 5.006, 15.599], [6.497, 5.938, 19.122], [10.049, 2.586, 22.753], [10.054, 2.546, 14.28], [2.081, 6.084, 22.952], [6.21, 0.835, 23.248], [4.296, 9.318, 20.621], [10.911, 2.727, 19.016], [7.611, 0.612, 17.534], [9.157, 7.984, 20.029], [4.794, 9.589, 22.765], [4.749, 2.946, 15.62], [3.422, 0.972, 17.634], [6.059, 4.182, 21.105], [11.435, 7.752, 21.182], [7.324, 9.587, 22.952], [6.213, 4.335, 23.245], [1.975, 4.264, 19.136], [8.379, 2.12, 19.742], [7.326, 2.584, 22.959], [5.441, 9.477, 18.93], [11.467, 7.836, 23.234], [1.748, 0.976, 18.84], [10.099, 7.839, 24.704], [7.656, 0.834, 24.77], [8.801, 9.587, 24.337], [10.052, 6.088, 22.75], [7.386, 9.844, 15.957], [2.402, 4.336, 24.772], [10.097, 0.838, 24.714], [4.798, 2.582, 22.765], [2.472, 3.798, 17.34], [9.327, 1.708, 17.838], [5.556, 10.466, 16.117], [8.804, 2.584, 24.341], [11.464, 0.838, 23.238], [4.846, 4.331, 24.721], [5.431, 0.705, 17.933], [4.618, 2.699, 20.602], [7.326, 6.087, 22.951], [7.657, 4.339, 24.766], [2.404, 7.833, 24.767], [2.767, 2.33, 19.948], [10.097, 4.337, 24.706], [10.66, 9.494, 20.546], [4.798, 6.082, 22.765], [7.339, 3.956, 19.137], [2.08, 2.587, 22.956], [7.658, 7.838, 24.765], [1.662, 8.944, 13.504], [11.317, 4.359, 21.131], [5.699, 2.635, 18.829], [11.227, 1.42, 16.94], [5.187, 0.796, 20.871], [0.745, 6.11, 14.462], [7.274, 8.251, 14.22], [2.321, 9.891, 19.989], [7.648, 8.308, 17.055], [3.719, 4.658, 20.078], [2.42, 2.243, 16.041], [2.689, 7.567, 17.426], [0.554, 3.123, 13.655], [10.996, 0.955, 21.146], [7.219, 7.997, 19.059], [2.076, 9.945, 13.885], [7.689, 7.155, 14.071], [1.909, 6.089, 14.446], [0.327, 3.497, 12.45], [3.076, 6.085, 14.448], [8.091, 6.089, 13.923], [5.282, 3.991, 15.598], [2.503, 10.958, 14.282], [1.629, 3.272, 14.255]]}, "run_times": ["melt and quench of 2 cells with the learned potential PET-MAD, 64 runs (167 atoms): 2,391 to 5,762 s each on 4 vCPUs (AMD EPYC, Intel Xeon).", "r²SCAN relaxation, 122 runs (167 atoms): 195 to 1,183 s each on 16 vCPUs (AMD EPYC, Intel Xeon).", "HSE06 single point, 4 runs (167 atoms): 502 to 599 s each on 16 vCPUs (AMD EPYC).", "r²SCAN relaxation (167 atoms): 534 s on 16 vCPUs (AMD EPYC)."]}